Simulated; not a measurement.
{"formula": "BaAg2O4", "space_group": "I4_1/a", "property": "Seebeck coefficient against doping and temperature", "of": {"carriers": "electrons"}, "method": {"name": "Boltzmann equation at a constant relaxation time, on r²SCAN's bands with spin–orbit coupling", "program": "The DFT code and BoltzTraP2 26.3.1", "known_error": "In our only tests with gaps over 1 eV in r²SCAN, on three oxides and TiCoSb, whose gaps reach 2.2 eV, it fell short of all 14 measured coefficients, typically by a third."}, "notes": ["Each mass is that of one parabolic band with as many electrons and the same conductivity or Seebeck coefficient. Those are of the electrons alone, and count the undoped crystal's own among them.", "The values without an axis are for grains of all orientations side by side.", "While one sign of carrier conducts, the coefficient depends on how the relaxation time changes with energy, and not on its length. The second set of values has scattering in proportion to the density of states, which in doped crystals missed measurements by more, nearly always falling short, and sometimes had the wrong sign.", "Doping only moves the Fermi level in the static crystal's bands, which is crude at 10²¹ per cm³. Phonon drag and polarons are left out, and whether the crystal can be so doped or so heated isn't calculated.", "The remaining notes are on the crystal's structure and ground state.", "In our tests on oxides and fluorides of Cu or Ag that is beyond divalent, the gap in r²SCAN was typically 45 to 65% narrower than HSE06's, which may itself be too wide."], "caution": "Some of these results are doubtful; see the notes after them.", "structure": {"origin_choice": 2, "cell": {"a": 6.41, "c": 10.29}, "sites": [["Ag", "8c", 0, 0, 0], ["Ba", "4b", 0, 0.25, 0.625], ["O", "16f", 0.1413, 0.0159, 0.8267]], "relaxed_in": "r²SCAN", "starting_structure": "a calculated one from the Open Quantum Materials Database"}, "values": {"net_doping_per_cm3": [1e+18, 1e+19, 1e+20, 1e+21], "seebeck_coefficient_microvolt_per_K": {"300 K": [-773, -575, -377, -189], "600 K": [-838, -640, -442, -245], "900 K": [-200, -648, -478, -280]}, "seebeck_coefficient_with_scattering_by_density_of_states_microvolt_per_K": {"300 K": [-735, -537, -343, -186], "600 K": [-881, -683, -486, -296], "900 K": [-528, -706, -520, -322]}, "seebeck_coefficient_by_axis_microvolt_per_K": {"a": {"300 K": [-764, -566, -368, -174], "600 K": [-837, -639, -441, -246], "900 K": [-106, -658, -495, -300]}, "c": {"300 K": [-781, -583, -386, -202], "600 K": [-839, -641, -442, -244], "900 K": [-301, -640, -462, -262]}}, "conductivity_over_relaxation_time_1e18_per_ohm_m_s": {"300 K": [0.0028, 0.028, 0.27, 2.4], "600 K": [0.002, 0.02, 0.2, 1.9], "900 K": [0.0049, 0.019, 0.19, 1.8]}, "conductivity_over_relaxation_time_by_axis_1e18_per_ohm_m_s": {"a": {"300 K": [0.002, 0.02, 0.2, 1.7], "600 K": [0.0014, 0.014, 0.14, 1.3], "900 K": [0.0038, 0.014, 0.13, 1.3]}, "c": {"300 K": [0.0043, 0.043, 0.42, 3.8], "600 K": [0.0033, 0.033, 0.33, 3.2], "900 K": [0.007, 0.03, 0.29, 2.9]}}, "undoped_seebeck_coefficient_microvolt_per_K": {"600 K": 257, "900 K": 150}, "undoped_seebeck_coefficient_with_scattering_by_density_of_states_microvolt_per_K": {"600 K": -176, "900 K": -248}, "undoped_seebeck_coefficient_by_axis_microvolt_per_K": {"a": {"600 K": 429, "900 K": 247}, "c": {"600 K": 51, "900 K": 31}}, "undoped_conductivity_over_relaxation_time_1e18_per_ohm_m_s": {"600 K": 5.1e-05, "900 K": 0.0047}, "undoped_conductivity_over_relaxation_time_by_axis_1e18_per_ohm_m_s": {"a": {"600 K": 4.2e-05, "900 K": 0.0039}, "c": {"600 K": 7e-05, "900 K": 0.0064}}, "undoped_carriers_of_each_sign_per_cm3": {"600 K": 1e+16, "900 K": 1.1e+18}, "fermi_level_above_the_conduction_band_bottom_eV": {"300 K": [-0.18, -0.12, -0.06, 0.01], "600 K": [-0.4, -0.29, -0.17, -0.04], "900 K": [-0.6, -0.46, -0.28, -0.1]}, "conductivity_mass_in_electron_masses": {"300 K": [10, 10, 10, 12], "600 K": [14, 14, 14, 15], "900 K": [15, 15, 15, 15]}, "seebeck_mass_in_electron_masses": {"300 K": [8.7, 8.7, 8.7, 8.7], "600 K": [7.2, 7.2, 7.2, 7.0], "900 K": [6.4, 6.4, 6.4, 6.2]}, "highest_power_factor_over_relaxation_time_1e10_W_per_m_K2_s": {"300 K": 8.6, "600 K": 11, "900 K": 14}, "doping_at_that_power_factor_per_cm3": {"300 K": 1e+21, "600 K": 1e+21, "900 K": 1e+21}, "seebeck_coefficient_at_that_power_factor_microvolt_per_K": {"300 K": -189, "600 K": -245, "900 K": -280}, "gap_of_these_bands_eV": 1.3}, "ground_state": {"method": "r²SCAN", "program": "dft", "energy_above_hull_meV_per_atom": 0, "magnetic_order": "none"}, "notes_on_the_results": {"notes": ["The undoped crystal's own electrons and holes change the coefficient by 10 μV/K or more up to 10¹⁹ per cm³ at 900 K, and the second set's often at heavier doping and lower temperature too. Those values hang on the gap, and on giving electrons and holes the same relaxation time. r²SCAN usually makes a gap too narrow. HSE06 gives these bands a gap of 2.45 eV.", "The electrons are so heavy that they may hop rather than move in bands, which the calculation assumes.", "The bands have a gap of 1.30 eV, against a gap of 1.31 eV without spin–orbit coupling.", "Within 0.3 eV of their bottom, the conduction bands have minima at a point near k = (0.01, 0, 0.54) (2 valleys). Here k is in the reciprocal axes of the conventional cell. Valleys with a barrier of under 15 meV between them count as one. Where two bands cross, the interpolation can make the crossing look like a valley.", "The sums count the calculated bands' states within 1.2 eV of the band edges, with BoltzTraP2's limit on the Fermi function's argument (fd._FD_XMAX) set to 60. For the second set, our script finds the mean squared velocity at each energy in bins of 0.005 meV, on up to eight randomly shifted k-meshes.", "BoltzTraP2 interpolated the bands from 128 k-points that symmetry leaves distinct, and misses further points near the edges by about 2 meV. As a check, the sums were repeated with those further points in the interpolation, with other random shifts. That changes the given tables of Seebeck coefficients and conductivities by 8% or less, with a coefficient's size taken as at least 86 μV/K and at most 500.", "The undoped values hang on the gap, and the coefficient above all on the assumption that electrons and holes have the same relaxation time. At 600 and 900 K the two sets disagree even in its sign, so the bands alone don't settle it. At 600 K they hold only for a perfect crystal, since a real one's defects can outnumber so few carriers. At 300 K so few carriers cross the gap that they aren't given.", "The highest power factor is sought among the dopings of 10¹⁷ to 10²¹ per cm³ that give the coefficient the carriers' own sign, and leave the Fermi level within 0.5 eV of the gap. At 300, 600 and 900 K it is still rising at one of those limits."]}, "run_times": {"this_property": ["r²SCAN+SOC single point with band energies, 3 runs (14 atoms, 4×4×4 k-mesh): from 11 s (bands at 34 k-points) to 46 s (bands at 131 k-points) on 16 vCPUs (Intel Xeon), summing to 71 s.", "BoltzTraP2, band interpolation and Boltzmann transport, 2 runs (14 atoms, 16 bands): 23 s (128 irreducible k-points) and 24 s (168 irreducible k-points) on 4 vCPUs (AMD EPYC).", "BoltzTraP2, band interpolation and search for valleys (14 atoms, 16 bands, 128 irreducible k-points): 3 s on 4 vCPUs (Intel Xeon).", "Together these used 22 vCPU-minutes."]}}